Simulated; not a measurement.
{"formula": "Zr2CuSi4", "space_group": "Cmcm", "property": "orbital make-up of the electronic states", "method": {"name": "r²SCAN, with Löwdin's projections of the states", "program": "our DFT code", "known_error": "In our tests on 61 crystals, our DFT code and VASP agreed within 0.05 eV on a centre and 1 point on a share nine times in ten, but another choice of orbitals often changes a share by 10 to 60% of itself, and typically moves a centre by 0.1 eV, or by 0.3 for an early metal's d and 0.7 for a metal's p."}, "notes": ["Our DFT code projects the states on free atoms' orbitals, made orthogonal by Löwdin's method, and our own script averages over energy, so counts and shares are approximate.", "A shell's centre is the mean energy of the middle 80% of its filled states, over all its element's atoms, and its marks are the means around their 10% and 90% points. Its count includes its share of the bonds, so a formally empty shell has one too.", "Energies are from the Fermi level, and states are counted down to −12 eV, or −17 for Zr 4d and Si 3p. A shell may have gaps between its marks, so its centre is a mean and needn't be a level. Weight in a distant band can pull a mark far out, and the centre too.", "Densities of states are of both spins, and are converged to about 5%, except beside narrow peaks and in dips. Those at the Fermi level are averaged over about 0.1 eV, so beside a steep edge they take in its tail.", "The rest of the states lies in shells that aren't named, such as most elements' outer s, or in no orbital, as between the atoms. Most metals' empty p shells aren't projected on, so their neighbours' counts and shares take in part of that weight."], "structure": {"cell": {"a": 3.692, "b": 32.984, "c": 3.678}, "sites": [["Zr", "4c", 0, 0.047, 0.25], ["Zr", "4c", 0, 0.3232, 0.25], ["Cu", "4c", 0, 0.75, 0.25], ["Si", "4c", 0, 0.2043, 0.25], ["Si", "4c", 0, 0.4765, 0.25], ["Si", "4c", 0, 0.6125, 0.25], ["Si", "4c", 0, 0.8872, 0.25]], "relaxed_in": "r²SCAN", "starting_structure": "a calculated one from the Materials Project"}, "values": {"filled_shells": {"Zr 4d": {"electrons_per_atom": 3.4, "centre_eV": -2.55, "lower_mark_eV": -7.0, "upper_mark_eV": -0.5}, "Cu 3d": {"electrons_per_atom": 9.7, "centre_eV": -3.65, "lower_mark_eV": -4.9, "upper_mark_eV": -2.2}, "Si 3p": {"electrons_per_atom": 2.8, "centre_eV": -3.45, "lower_mark_eV": -7.7, "upper_mark_eV": -1.1}}, "states_at_the_fermi_level_per_eV_per_atom": 0.27, "mean_states_per_eV_per_atom_in_ranges_from_the_fermi_level": {"−1.5 to 0 eV": 0.46, "−0.3 to 0 eV": 0.34, "0 to 0.3 eV": 0.18, "0 to 1.5 eV": 0.27}, "shares_at_the_fermi_level_percent": {"Zr 4d": 52, "Si 3p": 35, "Cu 3d": 5, "the rest": 8}, "states_at_the_fermi_level_per_eV_per_atom_of_its_element": {"Zr 4d": 0.49, "Cu 3d": 0.1, "Si 3p": 0.16}}, "ground_state": {"method": "r²SCAN", "program": "our DFT code", "energy_above_hull_meV_per_atom": 6, "magnetic_order": "none"}, "notes_on_the_results": {"notes": ["Within 1.5 eV of the Fermi level the density of states, per eV and atom and averaged over about 0.1 eV, is highest (0.68) at the lower end of that range. Within 1.5 eV of the Fermi level it is lowest (0.13) at +0.35 eV."]}, "run_times": {"this_property": ["Our DFT code, r²SCAN single point with density of states (14 atoms, 10×10×10 k-mesh, 18×18×18 k-mesh for the density of states): 58 s on 16 vCPUs (AMD EPYC)."]}}